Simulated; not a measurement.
{"formula": "Sm9Sb5O5", "space_group": "P4/n", "property": "orbital make-up of the electronic states", "method": {"name": "r²SCAN, with Löwdin's projections of the states", "program": "our DFT code", "known_error": "In our tests on 61 crystals, our DFT code and VASP agreed within 0.05 eV on a centre and 1 point on a share nine times in ten, but another choice of orbitals often changes a share by 10 to 60% of itself, and typically moves a centre by 0.1 eV, or by 0.3 for an early metal's d and 0.7 for a metal's p."}, "notes": ["Our DFT code projects the states on free atoms' orbitals, made orthogonal by Löwdin's method, and our own script averages over energy, so counts and shares are approximate.", "A shell's centre is the mean energy of the middle 80% of its filled states, over all its element's atoms, and its marks are the means around their 10% and 90% points. Its count includes its share of the bonds, so a formally empty shell has one too.", "What a shell has below the lowest energy that is counted, as in the 2s bands of N, O and F, is left out, so its count can be short.", "Energies are from the Fermi level, and states are counted down to −12 eV, or −17 for Sb 5s. A shell may have gaps between its marks, so its centre is a mean and needn't be a level. Weight in a distant band can pull a mark far out, and the centre too.", "Densities of states are of both spins, and are converged to about 5%, except beside narrow peaks and in dips. Those at the Fermi level are averaged over about 0.1 eV, so beside a steep edge they take in its tail.", "The rest of the states lies in shells that aren't named, such as most elements' outer s, or in no orbital, as between the atoms. Most metals' empty p shells aren't projected on, so their neighbours' counts and shares take in part of that weight.", "The d shell of Sm is wide enough to take in part of the neighbours' states, so its weight in the filled states and at the Fermi level can be too high.", "These states are calculated without spin–orbit coupling, which would split Sb 5p.", "The remaining notes are on the crystal's structure and ground state.", "Sm is calculated as trivalent, with its 4f electrons held in the core, so their moment and levels are left out. Its PAW file is pslibrary's, regenerated with an added f projector that was set by agreement with VASP.", "The ground state's values with spin–orbit coupling are our DFT code's without it, plus the changes that VASP finds in r²SCAN, since our DFT code can't add it with our PAW files that hold 4f electrons in the core."], "structure": {"origin_choice": 2, "cell": {"a": 10.069, "c": 9.069}, "sites": [["Sm", "2c", 0.25, 0.25, 0.1701], ["Sm", "8g", 0.0238, 0.1679, 0.5013], ["Sm", "8g", 0.0454, 0.6464, 0.1572], ["Sb", "2c", 0.25, 0.25, 0.8168], ["Sb", "8g", 0.0537, 0.6536, 0.8007], ["O", "2c", 0.25, 0.25, 0.4339], ["O", "8g", 0.0248, 0.6295, 0.4116]], "relaxed_in": "r²SCAN", "starting_structure": "a measured one from the Crystallography Open Database"}, "values": {"filled_shells": {"Sm 5d": {"electrons_per_atom": 1.8, "centre_eV": -3.89, "lower_mark_eV": -7.7, "upper_mark_eV": -1.0}, "Sb 5s": {"electrons_per_atom": 1.5, "centre_eV": -9.7, "lower_mark_eV": -10.0, "upper_mark_eV": -8.9}, "Sb 5p": {"electrons_per_atom": 3.9, "centre_eV": -2.75, "lower_mark_eV": -4.0, "upper_mark_eV": -1.9}, "O 2p": {"electrons_per_atom": 4.8, "centre_eV": -5.68, "lower_mark_eV": -6.5, "upper_mark_eV": -4.6}}, "states_at_the_fermi_level_per_eV_per_atom": 0.24, "mean_states_per_eV_per_atom_in_ranges_from_the_fermi_level": {"−1.5 to 0 eV": 0.09, "−0.3 to 0 eV": 0.22, "0 to 0.3 eV": 0.32, "0 to 1.5 eV": 0.46}, "shares_at_the_fermi_level_percent": {"Sm 5d": 84, "Sb 5p": 8, "O 2p": 3, "the rest": 5}, "states_at_the_fermi_level_per_eV_per_atom_of_its_element": {"Sm 5d": 0.43, "Sb 5s": 0.004, "Sb 5p": 0.071, "O 2p": 0.027}}, "ground_state": {"method": "r²SCAN", "program": "our DFT code", "energy_above_hull_meV_per_atom": 0, "magnetic_order_without_4f_moments": "none"}, "notes_on_the_results": {"notes": ["Within 1.5 eV of the Fermi level the density of states, per eV and atom and averaged over about 0.1 eV, is highest (0.65) at +0.90 eV. Within 1.5 eV of the Fermi level it is lowest (0.004) at −1.00 eV."]}, "run_times": {"this_property": ["Our DFT code, r²SCAN single point with density of states (38 atoms, 4×4×4 k-mesh, 392-point k-mesh for the density of states): 4.8 min on 16 vCPUs (AMD EPYC)."]}}